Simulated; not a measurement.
{"formula": "NbS3", "space_group": "P-1", "property": "point defect", "of": {"defect": "Br on S's site", "site": ["S", "2i", 0.0352, 0.133, 0.837]}, "method": {"name": "HSE06 supercell at one k-point, with the atoms held where r²SCAN+rVV10 left them after a search in PBEsol, and corrected for its size", "program": "VASP 6.6.1, with our DFT code for the band gap and the permittivities, our DFT code for the search for higher spins, and pydefect 0.10.1 for the correction", "known_error": "Twenty donors' levels were 0.13 eV from measured ones on average, but the eight deeper than 0.1 eV were 0.3 off and the worst 1.2."}, "notes": ["Only the nearest neighbours are listed, so longer bonds may be left out."], "caution": "The crystal's structure or ground state is in some doubt; see the notes after the results.", "structure": {"cell": {"a": 4.995, "b": 6.755, "c": 9.184, "alpha": 90.07, "beta": 97.19, "gamma": 90.02}, "sites": [["Nb", "2i", 0.2137, 0.0973, 0.3447], ["Nb", "2i", 0.2166, 0.6492, 0.3537], ["S", "2i", 0.0244, 0.6229, 0.8127], ["S", "2i", 0.0352, 0.133, 0.837], ["S", "2i", 0.26, 0.3661, 0.544], ["S", "2i", 0.2651, 0.8856, 0.5633], ["S", "2i", 0.3661, 0.8678, 0.1564], ["S", "2i", 0.3779, 0.3764, 0.1857]], "relaxed_in": "r²SCAN+rVV10", "starting_structure": "a calculated one from the Materials Project"}, "values": {"host_band_gap_eV": 1.09, "stable_charges": [1, -1], "transition_levels": [{"charges": "+1/-1", "above_valence_band_eV": null, "below_conduction_band_eV": null}]}, "ground_state": {"method": "r²SCAN+rVV10", "program": "our DFT code", "energy_above_hull_meV_per_atom": 21, "magnetic_order": "none"}, "notes_on_the_results": {"notes": ["Charges from +1 to −1 were calculated, in a supercell of 64 atoms whose images lie 11.4 Å apart. There, at one mean-value k-point, away from Γ, VASP relaxed eleven defect structures with PBEsol, and then, with r²SCAN+rVV10, the best at each charge that the defect held. A relaxation stops, often at its first step in the second functional, once it is predicted to gain under 4 meV more in the first or 8 meV in the second, and that gain is counted. One that runs out of steps may have up to 50 meV left. The size correction (after Kumagai and Oba) uses a static permittivity of 6.5 to 13.2 by axis. Of three sites it is on the one that is lowest at a charge of +1, by 0.18 and 0.89 eV in PBEsol. Its other charges were started only there, and on another site its levels may differ. Of the six sites that S has, only three were calculated.", "VASP then ran HSE06 on two of the defect's structures and on the perfect cell, with the atoms held. Those are the states that were stable in r²SCAN or might become so, and the hybrid hasn't tested any other charge. The valence-band top is the perfect cell's highest level, moved by r²SCAN's step from its k-point to the true top, and the gap of 1.1 eV is HSE06's by our DFT code.", "As the Fermi level rises through the gap, the defect's charge goes from +1 to −1.", "At a charge of +1, it has 2 Nb at 2.72 to 2.75 Å and 2 S at 2.74 to 2.88 Å, where S had 1 S at 2.01 Å and 2 Nb at 2.50 Å, and lies 0.4 Å off the site. At a charge of −1, it has 2 Nb at 2.73 Å and 3 S at 2.78 to 3.32 Å, where S had 2 S at 2.01 to 3.34 Å and 2 Nb at 2.50 Å, and lies 0.4 Å off the site.", "Where a closed shell's last filled and first empty orbitals lay close in energy and were at least partly localised, our DFT code relaxed it in r²SCAN+rVV10 both without spin and as a triplet. For the charge of +1, where they lay 0.45 eV apart, the triplet lies 0.14 eV higher than the closed shell. So the spin at +1 is unsure in r²SCAN+rVV10. Our DFT code then ran HSE06 on both spins, each held at its own structure in r²SCAN+rVV10. In HSE06 the triplet at +1 is 0.16 eV higher than the closed shell. No state with opposed spins and no net moment was sought.", "At one or more charges, the potentials at the distant atoms, on which the correction for the supercell's size is aligned, disagree among themselves. So that correction is unusually uncertain there, and the values that it's likeliest to spoil aren't given.", "The remaining notes are on the crystal's structure and ground state.", "The crystal lies 21 meV per atom above another structure of this formula, one from the Materials Project in space group P2_1/m.", "In r²SCAN+rVV10, a gap as narrow as this crystal's is often half the real one, or less."]}, "run_times": {"this_property": ["Our DFT code, r²SCAN single point, 2 runs (16 atoms): 10 s (36 k-points) and 17 s (128 k-points) on 4 vCPUs.", "Our DFT code, r²SCAN single point with band energies, 2 runs (16 atoms, 84 k-points): 8 s (bands at 76 k-points) and 23 s (bands at 230 k-points) on 16 vCPUs.", "Our DFT code, r²SCAN single point with band energies, 3 runs (16 atoms): from 12 s (84 k-points, bands at 30 k-points) to 19 s (84 k-points, bands at 15 k-points) on 4 vCPUs, summing to 49 s.", "Our DFT code, HSE06 single point with band energies (16 atoms, 64 k-points, bands at 5 k-points): 87 s on 32 vCPUs (AMD EPYC).", "Our DFT code, r²SCAN DFPT Γ-point phonons, permittivity and Born charges with their ground state (16 atoms, 128 k-points, further k-points of its own for the field's response): 3.3 min on 16 vCPUs (AMD EPYC).", "pydefect, finite-size charge corrections, 15 runs: 2 to 4 s each on 4 vCPUs, summing to 37 s.", "Our DFT code, r²SCAN+rVV10 relaxation of a supercell's atoms, to compare its spins, 2 runs (64 atoms, 1 k-point): 59 s (3 steps) and 3.5 min (spin-polarised, 4 steps) on 4 vCPUs (Intel Xeon).", "Our DFT code, HSE06 single point of a supercell, to compare its spins, 2 runs (64 atoms, 1 k-point): 75 s and 6.7 min (spin-polarised) on 4 vCPUs (Intel Xeon).", "Its runs, timed or not, include those on the perfect crystal, and the semilocal search for the defect's structures."]}}